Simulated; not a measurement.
{"formula": "Sb2(SO4)3", "space_group": "R-3", "property": "Mössbauer parameters", "of": {"nucleus": "121Sb"}, "method": {"name": "r²SCAN", "program": "dft", "known_error": "In our tests its isomer shifts missed 16 measured ones by 0.5 mm/s on average, and its quadrupole couplings missed 83 measured ones of various elements, three of them Sb's, by 10% in the median."}, "notes": ["The parameters are for atoms at rest. Velocities are for the γ ray of 37.13 keV. The coupling is eQVzz, for the ground level's tabulated quadrupole moment Q of −543 mb (Stone, IAEA, INDC(NDS)-0833, 2021). A site's number counts its element's sites in the structure's order.", "The isomer shift is against InSb, from the density at the nucleus by a straight line that is fitted to the measured shifts of 16 sites. In our tests that line put InSb itself at +0.47 mm/s, and not at zero. How well it ranks similar crystals hasn't been tested.", "Spin–orbit coupling is left out, which can move the gradients at and beside Sb. In our tests it moved some heavy elements' by next to nothing, and Bi's in Bi₂Se₃ by over half.", "The remaining notes are on the crystal's structure and ground state.", "The gap in r²SCAN is typically 20 to 30% too narrow, by our tests.", "With spin–orbit coupling a gap in r²SCAN is usually too narrow, so it needn't be nearer the real one than the gap without."], "caution": "The crystal's structure or ground state is in some doubt; see the notes after the results.", "values": {"sites": {"Sb1": {"isomer_shift_mm_per_s": -9.66, "quadrupole_coupling_mm_per_s": 10.55, "Vzz_1e21_V_per_m2": -24.1, "asymmetry": 0, "Vzz_axis": "along c"}, "Sb2": {"isomer_shift_mm_per_s": -8.27, "quadrupole_coupling_mm_per_s": 13.57, "Vzz_1e21_V_per_m2": -31.0, "asymmetry": 0, "Vzz_axis": "along c"}}, "mean_isomer_shift_mm_per_s": -8.97}, "structure": {"cell": {"a": 9.461, "c": 20.737}, "sites": [["Sb", "6c", 0, 0, 0.1295], ["Sb", "6c", 0, 0, 0.3618], ["S", "18f", -0.0092, 0.251, 0.7496], ["O", "18f", -0.0081, 0.8162, 0.187], ["O", "18f", 0.0109, 0.2496, 0.0857], ["O", "18f", 0.0355, 0.5137, 0.0687], ["O", "18f", 0.0713, 0.1968, 0.6996]], "relaxed_in": "r²SCAN", "starting_structure": "a calculated one from the Materials Project"}, "ground_state": {"method": "r²SCAN", "program": "dft", "energy_above_hull_meV_per_atom": 21, "magnetic_order": "none"}, "notes_on_the_results": {"notes": ["By Löwdin's projections, Sb1's valence shell holds 1.82 s and 1.49 p electrons, of which the p orbital along the axis of Vzz holds 0.62 electrons, and the two across it 0.44 each on average; Sb2's valence shell holds 1.81 s and 1.55 p electrons, of which the p orbital along the axis of Vzz holds 0.67 electrons, and the two across it 0.44 each on average. These counts move charge from anions to cations, so they compare only between sites with like neighbours, and to about 0.03 electron. In our tests such counts followed large changes of a gradient, but not always those of about 10%. In a few test crystals an s electron was worth about −19 mm/s of shift, and a p electron +1.", "The remaining notes are on the crystal's structure and ground state.", "The crystal's relaxation moved far from the starting structure.", "The crystal lies 21 meV per atom above another structure of this formula, one from OQMD in space group P2_1/c."]}, "run_times": {"this_property": ["r²SCAN single point with electric field gradients (34 atoms, 80 k-points): 10 s on 16 vCPUs (AMD EPYC).", "r²SCAN single point (34 atoms, 80 k-points): 16 s on 16 vCPUs (AMD EPYC).", "Together these used 6.9 vCPU-minutes."]}}